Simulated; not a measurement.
{"formula": "Hg2NBr", "space_group": "P6_3/mmc", "property": "effective masses", "method": {"name": "r²SCAN+rVV10 without spin–orbit coupling or phonons, as the bare bands' conductivity masses, averaged over each edge's carriers at 300 K", "program": "The DFT code and BoltzTraP2 26.3.1", "known_error": "In our tests against HSE06 with spin–orbit coupling, r²SCAN's mean masses were 8% off for the electrons of 12 semiconductors and 13% off for the holes of nine, which were mostly too light."}, "notes": ["A carrier's mass is the harmonic mean over directions.", "The distance to the next band is the least at one k-point, among the states within 0.1 eV of the edge.", "Spin–orbit coupling on its heavy atoms can change the masses markedly.", "The remaining notes are on the crystal's structure and ground state.", "The gap in r²SCAN+rVV10 is typically 20 to 30% too narrow, by our tests."], "structure": {"cell": {"a": 6.634, "c": 11.256}, "sites": [["Hg", "2c", "1/3", "2/3", 0.25], ["Hg", "6g", 0.5, 0, 0], ["N", "4f", "1/3", "2/3", 0.0692], ["Br", "2a", 0, 0, 0], ["Br", "2d", "1/3", "2/3", 0.75]], "relaxed_in": "r²SCAN+rVV10", "starting_structure": "a measured one from the Crystallography Open Database"}, "values": {"electron_mass_mₑ": 0.3, "electron_masses_by_direction_mₑ": {"in the ab plane": 0.31, "along c": 0.27}, "electron_density_of_states_mass_mₑ": 0.29, "effective_density_of_conduction_states_at_300_K_per_cm3": 3.9e+18, "conduction_bottom_at": "Γ", "distance_to_the_next_conduction_band_eV": 1.6, "hole_mass_mₑ": 0.95, "hole_masses_by_direction_mₑ": {"in the ab plane": 0.82, "along c": 1.4}, "hole_density_of_states_mass_mₑ": 2.5, "effective_density_of_valence_states_at_300_K_per_cm3": 1e+20, "valence_top_at": "M", "distance_to_the_next_valence_band_eV": 0.08}, "ground_state": {"method": "r²SCAN+rVV10", "program": "dft", "energy_above_hull_meV_per_atom": 391, "magnetic_order": "none"}, "run_times": {"this_property": ["r²SCAN+rVV10 single point with band energies, 5 runs (16 atoms, 32 k-points): from 6 s (bands at 24 k-points) to 36 s (bands at 320 k-points) on 16 vCPUs, summing to 92 s.", "r²SCAN+rVV10 single point with band energies (16 atoms, 32 k-points, bands at 10 k-points): 15 s on 4 vCPUs (Intel Xeon).", "BoltzTraP2, band interpolation and Boltzmann transport (16 atoms, 5 bands, 363 irreducible k-points): 10 s on 4 vCPUs (Intel Xeon).", "Together these used 26 vCPU-minutes."]}}